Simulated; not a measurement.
{"formula": "Ba2Si", "space_group": "Pnma", "property": "point defect", "of": {"defect": "Er on Ba's site", "site": ["Ba", "4c", 0.1464, 0.25, 0.5835]}, "method": {"name": "HSE06 supercell at one k-point, with the atoms held where r²SCAN left them after a search in PBEsol, and corrected for its size, with the 4f electrons of Er held in the core, as many as Er³⁺ has", "program": "VASP 6.6.1, with our DFT code for the band gap and the permittivities, and pydefect 0.10.1 for the correction", "known_error": "This sort of defect wasn't checked systematically, but donors' levels deeper than 0.1 eV were 0.3 eV from measured ones on average, and anion vacancies' 0.5 eV; any level at which the 4f shell of Er gains or loses an electron is missing, and so is any charge that needs one."}, "notes": ["Only the nearest neighbours are listed, so longer bonds may be left out.", "A shallow level's depth isn't the hybrid's own, since the model takes its mass and permittivity from the study in r²SCAN."], "caution": "Some of these results are doubtful; see the notes after them.", "values": {"host_band_gap_eV": 0.3, "stable_charges": [1, 0], "further_charges_may_be_stable": true, "transition_levels": [{"charges": "+1/0", "above_valence_band_eV": 0.3, "below_conduction_band_eV": 0.0, "kind": "shallow donor"}]}, "structure": {"cell": {"a": 8.465, "b": 5.411, "c": 10.121}, "sites": [["Ba", "4c", 0.0189, 0.25, 0.1715], ["Ba", "4c", 0.1464, 0.25, 0.5835], ["Si", "4c", 0.2492, 0.25, 0.9003]], "relaxed_in": "r²SCAN", "starting_structure": "a calculated one from the Materials Project"}, "ground_state": {"method": "r²SCAN", "program": "our DFT code", "energy_above_hull_meV_per_atom": 0, "magnetic_order": "none"}, "notes_on_the_results": {"notes": ["Charges from +1 to −1 were calculated, in a supercell of 48 atoms whose images lie 13.2 Å apart. There, at one mean-value k-point, away from Γ, VASP relaxed eleven defect structures with PBEsol, and then, with r²SCAN, the best at each charge that the defect held. A relaxation stops, often at its first step in the second functional, once it is predicted to gain under 4 meV more in the first or 8 meV in the second, and that gain is counted. One that runs out of steps may have up to 50 meV left. The size correction (after Kumagai and Oba) uses a static permittivity of 26 to 39 by axis, from our DFT code's perturbation theory with r²SCAN. That functional gives this crystal a direct gap of only 0.16 eV, so the permittivity is a rough one, from a coarse k-mesh that avoids the points of high symmetry. Of two sites it is on the one that is lowest at a charge of +1, by 0.74 eV in PBEsol. Its other charges were started only there, and on another site its levels may differ.", "VASP then ran HSE06 on two of the defect's structures and on the perfect cell, with the atoms held. Those are the states that were stable in r²SCAN or might become so, and the hybrid hasn't tested any other charge. The valence-band top is the perfect cell's highest level, moved by r²SCAN's step from its k-point to the true top, and the gap of 0.3 eV is HSE06's by our DFT code.", "As the Fermi level rises through the gap, the defect's charge goes from +1 to 0. (+1/0) is shallow: no deeper state of its electron was found, and a hydrogen-like model with a calculated band mass of 0.27 free-electron masses binds it by under 0.01 eV. No negative state was found to be stable in the gap.", "Counting from the valence-band top, the study from r²SCAN's energies, in the same gap, has (+1/0) shallow, under 0.01 eV from the conduction-band bottom by a hydrogen-like model.", "At a charge of +1, it has 4 Si at 2.97 to 3.02 Å and 6 Ba at 3.83 to 4.03 Å, where Ba had 4 Si at 3.32 to 3.40 Å and 6 Ba at 3.93 to 4.04 Å.", "In HSE06 some of the charge is in a band at a charge of 0, so that state is left out.", "The 4f electrons of Er are held in the core, so any band edge, level or trapping that they would bring is left out. At a charge of −1 the extra electrons spread widely from each of the search's usual starting structures that settled in PBEsol, whose conduction band lies too low. So four distorted starting structures were relaxed again at a k-point where that band lies 0.26 eV higher. None gave a settled structure with those electrons localised in the gap. A DX centre isn't ruled out.", "These further numbers aren't settled. A state at a charge of 0 isn't counted, since some of the charge is in a band. If it is counted, then by HSE06's own states, at +1 and 0, (+1/0) lies 0.34 eV inside the conduction band. The energy of so spread an electron depends on the cell. At its one k-point, the perfect crystal's lowest empty level lies 0.46 eV above the conduction-band bottom, and the electron gains up to 0.07 eV by exchange with itself.", "The remaining notes are on the crystal's structure and ground state.", "In r²SCAN, a gap as narrow as this crystal's is often half the real one, or less."]}, "run_times": {"this_property": ["Our DFT code, r²SCAN single point, 2 runs (12 atoms): 10 s (24 k-points) and 18 s (90 k-points) on 4 vCPUs (Intel Xeon).", "Our DFT code, HSE06 single point with band energies, 2 runs (12 atoms, 32 k-points): 69 s (bands at 2 k-points) and 92 s (bands at 4 k-points) on 32 vCPUs (Intel Xeon).", "Our DFT code, r²SCAN single point with band energies (12 atoms, 54 k-points, bands at 4 k-points): 15 s on 4 vCPUs (Intel Xeon).", "Our DFT code, r²SCAN DFPT permittivity and Born charges with their ground state (12 atoms, 24 k-points): 3.1 min on 16 vCPUs (Intel Xeon).", "Our DFT code, r²SCAN DFPT Γ-point phonons with their ground state (12 atoms, 24 k-points): 5.2 min on 16 vCPUs (Intel Xeon).", "pydefect, finite-size charge corrections, 11 runs: 2 s each on 4 vCPUs, summing to 22 s.", "Its runs, timed or not, include those on the perfect crystal, and the semilocal search for the defect's structures."]}}